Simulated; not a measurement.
{"material": "amorphous Si₂₃Ge₁₁Te₆₆", "family": "selector and phase-change alloys", "design": {"base": "Te", "second": "Ge", "second_percent": 11, "third": "Si", "third_percent": 23, "fourth": null, "fourth_percent": 0}, "nominal_atomic_percent": {"Ge": 11.0, "Si": 23.0, "Te": 66.0}, "method": "One cell of this glass, which learned potentials quenched from the melt and DFT then relaxed. One cell's values scatter about the glass's. The melts were cooled under a load, which was chosen to bring six trial glasses near their measured densities. So fast a quench leaves more disorder than a real glass has, and the composition may really crystallise or unmix. The cells were relaxed in r²SCAN+rVV10 at one k-point, without spin, first by VASP and then more tightly by our DFT code, which moved this cell's atoms by up to 1.18 Å. The density, the neighbours, the spectrum and HSE06's levels are our DFT code's, of the cells as it left them. The moduli, the formation energy and any dielectric constant are VASP's, of the cells as VASP had left them. A cell counts as relaxed if no force is over 0.15 eV/Å. A learned potential proposes how the ions follow a strain or a field, and directions in which it slides are pinned. That can leave one cell's modulus a fifth too high. The moduli are Voigt's averages, an upper bound. Neighbours are counted within 0.4 Å of the sum of their covalent radii but not across four-membered rings, and their means are over the atoms. The mean bond length averages each kind of bond's median. The formation energy is from the elements' crystals and molecules, whose runs had their own cutoff and k-meshes, with no correction. The electrons' responses are plain r²SCAN's. The spectrum is our DFT code's, of independent electrons on a 2×2×2 mesh, with the empty bands raised by HSE06's shift. Tauc's line is fitted where α is 100,000 to 400,000 per cm. The index is at 1550 nm, from that spectrum alone. The index leaves out the defects' absorption, below the Tauc gap or under 0.25 eV in r²SCAN. From that cut up to the foot of the range of Tauc's fit, or to 0.2 eV above the cut if that is higher, ε₂ is capped by a curve of Tauc's form, (1 − cut/E)², which is scaled to meet the spectrum there, so that ε₂ falls to zero with no step. That shape is a choice. The cut, and the share of ε₂ that the cap keeps, are the whole glass's. A nearly gapless cell's index can be a fifth from the others'.", "check_against_measurements": {"summary": "Against measurements on chalcogenide films and glasses, this method's mean error, and its root-mean-square error in a change, were: density 3% low and 4% (32 cases, and 1 with no value); Young's modulus 14% low and 20% (32 cases); index 7% high and 11% (18 cases); dielectric constant κ 4% high and 24% (8 cases, and 2 with no value); Tauc gap 22% low and 29% (27 cases). Over amorphous materials of all sorts, they were 1% high and 2% for 50 bond lengths, and 1% high and 13% for 53 coordination numbers. Between like materials the Tauc gap did no better than predicting no change. There were too few cases to judge dielectric constant κ. No formation energy or thermal conductivity was compared. The check didn't have the cap on the spectrum, or our DFT code's relaxation, spectra and levels, so the errors with those are untested.", "properties": {"density": {"bar": "met", "least_change_taken_as_resolved": "10%"}, "Young's modulus": {"bar": "missed, with an error in a change of 20%, against a bar of 13% and 44% for predicting no change", "least_change_taken_as_resolved": "22%"}, "refractive index": {"bar": "missed, with an error in a change of 11%, against a bar of 3.5% and 22% for predicting no change", "least_change_taken_as_resolved": "13%"}, "mean bond length": {"bar": "missed, with an error in a change of 2.7% among films, against a bar of 2% and 22% for predicting no change", "least_change_taken_as_resolved": "4%"}, "mean coordination number": {"bar": "missed, with an error in a change of 13% (15% among films), against a bar of 10% and 69% for predicting no change", "least_change_taken_as_resolved": "17%"}}, "failed": {"Tauc gap, between like materials": "an error in a change of 29%, against a bar of 9% and 24% for predicting no change"}}, "atoms_in_the_cell": {"Ge": 11, "Si": 23, "Te": 66}, "density_g_per_cm3": 4.524, "youngs_modulus_gpa": null, "mean_coordination": 2.68, "mean_bond_length_angstrom": 2.562, "formation_energy_ev_per_atom": 0.033, "static_dielectric_constant": 13.802, "refractive_index": 3.042, "tauc_gap_ev": 0.948, "bulk_modulus_gpa": null, "shear_modulus_gpa": null, "electronic_dielectric_constant": 8.894, "hse06_gap_between_levels_at_gamma_ev": 1.028, "failures": [], "structure_from_the_learned_potential": {"cubic_cell_side_angstrom": 15.217, "positions_angstrom": {"Ge": [[11.454, 7.508, 3.84], [0.47, 10.613, 8.938], [8.039, 8.283, 12.678], [13.095, 7.74, 12.319], [8.538, 1.005, 1.038], [1.866, 13.204, 0.944], [7.995, 2.175, 4.917], [2.804, 6.449, 7.675], [3.766, 14.346, 9.706], [1.533, 5.133, 14.791], [0.406, 10.569, 13.164]], "Si": [[12.826, 9.982, 5.565], [8.388, 2.66, 12.919], [8.746, 0.347, 12.712], [5.528, 14.309, 6.217], [8.875, 9.944, 1.583], [7.043, 8.983, 0.468], [10.105, 4.653, 4.449], [12.633, 13.667, 6.475], [3.713, 13.755, 3.604], [12.326, 8.949, 7.629], [6.391, 1.796, 10.429], [11.198, 11.213, 4.429], [3.123, 5.124, 4.043], [13.564, 4.76, 14.32], [10.096, 9.577, 9.807], [0.285, 4.37, 8.7], [3.881, 7.113, 1.706], [0.295, 1.429, 14.32], [6.625, 9.063, 9.29], [3.81, 8.713, 7.939], [13.646, 1.292, 7.458], [10.594, 12.988, 1.157], [1.162, 13.959, 11.517]], "Te": [[14.987, 14.726, 0.674], [0.232, 6.107, 6.665], [9.667, 4.035, 11.234], [14.496, 3.287, 2.513], [1.311, 13.725, 8.999], [8.375, 12.338, 2.158], [10.516, 9.179, 12.254], [10.849, 12.301, 13.967], [14.68, 5.765, 1.27], [2.308, 5.238, 9.933], [2.339, 2.705, 0.019], [2.492, 11.195, 14.614], [4.802, 4.8, 2.187], [12.553, 12.094, 2.51], [10.605, 2.203, 4.648], [7.959, 3.318, 9.107], [14.437, 7.959, 8.641], [9.129, 3.328, 15.21], [4.347, 9.437, 10.298], [6.684, 1.27, 2.856], [10.225, 7.658, 8.178], [12.194, 10.879, 9.27], [6.708, 10.36, 13.566], [7.729, 4.775, 5.299], [4.052, 14.588, 1.227], [1.209, 3.526, 4.543], [4.187, 1.653, 9.213], [11.874, 5.844, 5.795], [7.465, 14.727, 10.702], [1.652, 12.329, 3.374], [8.117, 11.078, 9.544], [13.117, 2.349, 14.653], [3.067, 7.207, 14.553], [14.384, 11.839, 6.134], [2.224, 10.236, 6.831], [1.204, 9.1, 11.229], [7.471, 7.001, 10.477], [10.86, 0.134, 1.826], [11.148, 14.876, 12.781], [0.473, 1.157, 11.804], [14.072, 8.99, 14.526], [3.553, 0.387, 5.347], [11.976, 3.187, 7.689], [5.246, 9.157, 2.208], [6.099, 8.455, 6.89], [7.607, 6.719, 14.713], [5.923, 2.95, 12.616], [13.808, 8.619, 3.686], [13.315, 4.285, 9.928], [13.793, 0.284, 5.154], [5.656, 12.44, 4.522], [12.67, 14.61, 8.809], [3.566, 13.445, 12.168], [0.096, 5.296, 12.61], [11.525, 5.944, 13.699], [4.192, 4.701, 6.293], [7.35, 14.663, 14.574], [0.796, 2.035, 7.98], [10.5, 5.783, 2.184], [10.26, 13.016, 5.888], [7.504, 0.537, 6.898], [10.902, 9.472, 0.357], [14.395, 12.707, 12.388], [9.447, 9.339, 4.117], [2.225, 7.441, 3.61], [5.241, 12.83, 8.226]]}}, "structure_relaxed_by_dft": {"cubic_cell_side_angstrom": 15.357, "positions_angstrom": {"Ge": [[11.402, 7.819, 3.816], [0.329, 10.377, 9.302], [8.094, 8.432, 12.826], [13.721, 7.573, 12.726], [8.77, 1.065, 0.904], [2.009, 13.228, 0.725], [7.992, 2.199, 4.619], [2.731, 6.52, 8.214], [3.944, 14.619, 9.691], [1.732, 4.941, 0.25], [0.591, 10.437, 13.277]], "Si": [[12.931, 10.241, 5.606], [8.724, 2.752, 12.957], [9.026, 0.417, 12.674], [5.633, 14.445, 6.094], [8.961, 10.044, 1.631], [7.124, 8.979, 0.59], [9.84, 4.967, 4.292], [12.835, 13.921, 6.646], [3.776, 13.754, 3.484], [12.17, 9.19, 7.58], [6.622, 1.974, 10.461], [11.342, 11.514, 4.47], [2.653, 5.285, 4.218], [13.537, 4.672, 14.709], [10.07, 9.635, 9.984], [0.428, 4.346, 9.231], [3.805, 7.092, 1.657], [0.46, 1.347, 14.138], [6.578, 9.305, 9.499], [3.696, 8.783, 8.301], [13.908, 1.452, 7.697], [10.69, 13.114, 1.086], [1.299, 13.925, 11.403]], "Te": [[15.31, 14.792, 0.401], [0.187, 6.181, 7.34], [9.847, 4.309, 11.302], [15.054, 2.894, 2.256], [1.565, 13.827, 8.896], [8.429, 12.481, 2.015], [10.6, 9.055, 12.348], [10.99, 12.357, 14.047], [13.604, 5.214, 1.814], [2.522, 5.105, 10.403], [2.586, 2.644, 14.383], [2.757, 11.28, 14.501], [4.219, 4.653, 2.332], [12.654, 12.249, 2.47], [10.553, 2.561, 4.198], [8.13, 3.545, 9.158], [14.045, 8.094, 8.928], [9.603, 3.334, 15.241], [4.338, 9.771, 10.537], [6.736, 1.336, 2.522], [10.085, 7.862, 8.172], [12.18, 10.949, 9.417], [6.798, 10.453, 13.882], [7.481, 4.737, 5.143], [4.224, 14.531, 1.122], [0.841, 3.607, 4.678], [4.426, 1.804, 9.234], [11.701, 6.039, 5.653], [7.689, 15.033, 10.651], [1.698, 12.365, 3.18], [8.166, 11.249, 9.737], [13.427, 2.147, 14.634], [3.348, 6.968, 14.603], [14.533, 12.036, 6.298], [1.936, 9.991, 7.079], [1.232, 8.768, 11.375], [7.423, 7.207, 10.607], [10.977, 0.091, 1.891], [11.363, 14.867, 12.792], [0.339, 0.869, 11.663], [14.423, 9.122, 14.865], [3.607, 0.293, 5.198], [12.507, 3.521, 8.061], [5.388, 8.896, 2.398], [5.936, 8.579, 7.158], [7.713, 6.805, 14.806], [6.225, 3.02, 12.722], [13.87, 8.728, 3.824], [13.642, 4.219, 10.55], [13.838, 0.492, 5.356], [5.693, 12.471, 4.506], [12.936, 14.831, 8.99], [3.726, 13.619, 12.134], [0.064, 5.41, 13.206], [11.626, 5.964, 13.803], [3.947, 5.054, 6.401], [7.645, 14.862, 14.546], [0.945, 2.148, 8.135], [9.985, 6.413, 2.162], [10.466, 13.272, 6.011], [7.599, 0.58, 6.636], [10.993, 9.514, 0.399], [14.768, 12.533, 12.303], [9.522, 9.706, 4.218], [2.005, 7.587, 3.422], [5.444, 13.097, 8.209]]}}, "structure_as_vasp_had_left_it": {"cubic_cell_side_angstrom": 15.359, "positions_angstrom": {"Ge": [[11.516, 7.695, 3.81], [0.296, 10.445, 9.274], [8.151, 8.379, 12.796], [13.77, 7.555, 12.593], [8.758, 1.03, 0.972], [1.897, 13.237, 0.854], [8.02, 2.166, 4.73], [2.698, 6.551, 7.913], [3.847, 14.632, 9.76], [1.774, 5.176, 15.25], [0.612, 10.468, 13.31]], "Si": [[12.921, 10.154, 5.629], [8.63, 2.7, 12.994], [8.968, 0.376, 12.736], [5.57, 14.428, 6.182], [9.037, 10.035, 1.557], [7.197, 9.004, 0.524], [10.039, 4.825, 4.38], [12.767, 13.835, 6.586], [3.757, 13.682, 3.57], [12.25, 9.149, 7.648], [6.548, 1.917, 10.519], [11.331, 11.395, 4.457], [2.74, 5.442, 4.069], [13.715, 4.727, 14.566], [10.082, 9.638, 9.953], [0.301, 4.393, 8.941], [3.811, 7.372, 1.573], [0.335, 1.272, 14.422], [6.587, 9.198, 9.478], [3.69, 8.803, 8.198], [13.837, 1.365, 7.611], [10.739, 13.093, 1.117], [1.199, 14.019, 11.535]], "Te": [[15.091, 14.64, 0.556], [0.146, 6.19, 6.96], [9.803, 4.216, 11.332], [14.477, 3.25, 2.552], [1.421, 13.933, 9.016], [8.483, 12.441, 2.057], [10.645, 9.075, 12.317], [11.031, 12.359, 14.076], [14.559, 5.786, 1.426], [2.376, 5.201, 10.125], [2.392, 2.365, 15.186], [2.726, 11.36, 14.583], [4.24, 4.896, 2.111], [12.698, 12.247, 2.525], [10.627, 2.384, 4.468], [8.074, 3.471, 9.203], [14.214, 8.045, 8.848], [9.546, 3.291, 15.257], [4.336, 9.599, 10.519], [6.748, 1.331, 2.621], [10.162, 7.815, 8.192], [12.141, 11.009, 9.371], [6.851, 10.431, 13.797], [7.632, 4.751, 5.138], [4.142, 14.509, 1.216], [0.891, 3.83, 4.704], [4.36, 1.807, 9.274], [11.841, 6.003, 5.734], [7.602, 14.966, 10.734], [1.71, 12.24, 3.271], [8.112, 11.186, 9.745], [13.334, 2.265, 14.921], [3.279, 7.494, 14.54], [14.498, 11.985, 6.284], [2.009, 10.214, 7.089], [1.212, 8.846, 11.372], [7.481, 7.12, 10.59], [10.98, 0.067, 1.952], [11.335, 14.934, 12.84], [0.257, 0.977, 11.894], [14.452, 9.001, 14.816], [3.523, 0.224, 5.271], [12.322, 3.375, 7.876], [5.502, 9.041, 2.367], [5.957, 8.567, 7.104], [7.789, 6.792, 14.82], [6.134, 2.973, 12.769], [13.938, 8.715, 3.82], [13.508, 4.265, 10.261], [13.9, 0.353, 5.298], [5.727, 12.474, 4.58], [12.828, 14.78, 8.924], [3.639, 13.625, 12.202], [0.166, 5.302, 12.913], [11.724, 5.943, 13.777], [4.047, 5.069, 6.211], [7.612, 14.826, 14.632], [0.85, 2.093, 8.127], [10.393, 6.062, 2.156], [10.4, 13.184, 5.943], [7.535, 0.564, 6.747], [11.091, 9.564, 0.345], [14.698, 12.538, 12.375], [9.549, 9.546, 4.118], [2.163, 7.829, 3.509], [5.346, 13.084, 8.295]]}}, "notes_on_the_results": {"why_null": "Values of youngs_modulus_gpa, bulk_modulus_gpa and shear_modulus_gpa that aren't known to be sound are left out."}, "run_times": ["melt and quench on a learned NEP in LAMMPS, and an anneal on PET-MAD-S 1.6, 6 runs (100 atoms): 646 to 734 s each on 4 vCPUs (Intel Xeon).", "r²SCAN+rVV10 relaxation in our DFT code, 6 runs (100 atoms): 76 to 262 s each on 8 vCPUs (AMD EPYC, Intel Xeon).", "r²SCAN optical spectrum and HSE06 levels in our DFT code, 6 runs (100 atoms): 113 to 357 s each on 16 vCPUs (AMD EPYC, Intel Xeon)."]}